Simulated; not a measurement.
{"film": "amorphous In–Ga–Zn oxide (In:Ga:Zn = 4:1:1)", "defect": "an oxygen vacancy", "method": "Plane-wave PAW DFT in VASP 6.6.1, with the potentials In_d, Ga_d_GW, Zn, O and H, at 450 eV, in a periodic amorphous cell of about 72 metal atoms, made self-consistent at the one k-point (¼, ¼, ¼). Each run begins with a rough one in PBEsol, which in a charged cell gives a BRMIX warning, as it starts from neutral atoms. Every run is a single point at a structure that r²SCAN relaxed in our DFT code, in a cell that a learned potential had quenched. A defect's structure is a minimum from a search about one site. It needn't be the lowest there, nor its charge the stable one. The cell has one defect for about 100 O, and a uniform background cancels any charge. Its O are matched to the perfect film's by the least movement, which also names any vacant site, and a distance from the defect is from the nearest of that site and its H. r²SCAN and LAK are meta-GGAs, and HSE06 is a screened hybrid. A quadrupole coupling, as NMR sees it, is C_Q = eQV_zz/h, where V_zz is the largest principal value in size of the electric field gradient at the nucleus, with the atoms at rest and no spin. η is that tensor's asymmetry, from 0 to 1, and near 1 the sign of C_Q means little. Q is 2.85783 for ²H, −25.58 for ¹⁷O, 772 for ¹¹⁵In, 107 for ⁷¹Ga and 122 for ⁶⁷Zn, in mb (Pyykkö, Mol. Phys. 116, 1328, 2018), the last good to 8%. The cores are frozen, so their polarisation is left out. The atoms described are any H, any hydroxyl's O, the nearest metal to any H on metal and, where electrons are trapped, the nearby metal or pair of metals whose spheres gain most s electrons in r²SCAN. Beside an H, those must also match the metals that hold the electrons in our DFT code. If that leaves no O or no metal, the most changed one is added, which is that within 4 Å whose 1s level the defect moves most, up or down. In, Ga and Zn count as bonded to O within 2.65, 2.35 and 2.5 Å, and to H within 2.45, 2.2 and 2.25, and H to O within 1.3.", "film's_making": "The film is modelled by 7 cubic, periodic and stoichiometric cells of 174 atoms, with no surface and no hydrogen of their own. A learned potential cooled each from a melt, at 10 K/ps from 1,900 to 700 K, at no pressure. 1 more of this film's cells was dropped for beginning to crystallise. r²SCAN relaxed the cells to zero pressure, though a cube keeps a shear stress of about 1 GPa, and aged them: it put a vacancy (neutral, and +2) or a proton at each O, or a hydride beside each metal atom, relaxed, undid that and relaxed again, and kept any form that was over 0.04 eV lower with no O–O or metal–metal bond. A wider search can still find lower ones. A sputtered or ALD film isn't made so, and its structure may differ.", "known_errors": "Against PySCF's r²SCAN with all electrons in 11 small molecules, the gradients at In, Ga and Zn were on average 10 to 12% too small with the usual potentials, and 2 to 4% with semicore ones, which free the next s and p shells. With either they were about 4% too small at O, and 3% too large at H. In four cells of amorphous InGaZnO₄, semicore potentials raised In's by 10%, Ga's by 9% and Zn's by 4%. No value here is corrected for that. In five defects' cells with the usual potentials, a cutoff of 600 eV or four k-points moved an element's in r²SCAN by under 1% on average. No larger cell was tried, and no second code has repeated a film.", "lab_check": "Against seven measured couplings of Zn, Ga and O in crystalline oxides and hydroxides, r²SCAN's median miss was 20%, which misses our bar of 15%, LAK's 20% and HSE06's 18%. r²SCAN's were 20 to 26% too small at three Ga, 43% at the one Zn, and up to 17% too large at three O. With semicore potentials, which we tried afterwards, its median miss was 18%. We found none at In or H, or in a film.", "series": "Quadrupole couplings: oxygen vacancies in amorphous In–Ga–Zn oxide (In:Ga:Zn = 4:1:1)", "cell": {"name": "cell 1, site 98", "atoms_with_no_defect": "In48 Ga12 Zn12 O102", "side_Å": 13.16, "film's_density_g/cm³": 6.37}, "charge": "+2", "metals_about_the_vacant_site_in_the_perfect_film": "In4", "atoms_within_4_Å_of_the_defect_or_described_below,_by_their_numbers_in_this_cell,_xyz_in_Å": "the vacant site: 0.00 0.00 0.00; O 105: 1.66 -0.13 1.10; In 0: 1.86 -0.69 -0.84; In 23: -0.04 0.85 2.00; O 149: -1.09 2.11 0.00; O 153: 0.63 -0.06 -2.42; O 111: -2.62 -0.31 0.44; In 29: -0.97 1.50 -2.05; O 123: -0.71 -1.09 2.83; O 116: 1.24 -2.61 -1.33; O 135: -1.65 -2.09 -1.86; O 167: 0.95 2.66 1.77; In 7: -2.26 -1.91 1.63; O 129: -1.97 1.42 2.73; In 35: -0.04 -2.09 -3.07; In 21: -3.13 1.80 1.01; In 39: -3.40 -0.83 -1.37; O 168: -1.17 -3.52 0.95; O 154: -2.69 0.59 -2.67; O 172: 0.55 2.80 -2.62", "about_this_form": ["The film doesn't go back once this defect is undone, so its changes include a lasting rearrangement."], "nuclei": [{"nucleus": "¹⁷O of atom 105", "is": "the most changed O within 4 Å", "neighbours_(and_how_many_O_each_metal_has)": "In at 2.03 Å (4 O), In at 2.14 Å (4 O), In at 2.17 Å (6 O)", "from_the_defect_Å": 2.0, "in_the_perfect_film": "In at 2.06 Å (5 O), In at 2.09 Å (5 O), In at 2.11 Å (5 O)", "moved_from_there_Å": 0.65, "in_the_perfect_film_in_r²SCAN": {"C_Q_MHz": 4.76, "η": 0.34}, "C_Q_MHz": {"r²SCAN": 6.35, "LAK": 5.9, "HSE06": 6.64}, "η": {"r²SCAN": 0.11, "LAK": 0.09, "HSE06": 0.12}}, {"nucleus": "¹¹⁵In of atom 39", "is": "the most changed metal within 4 Å", "neighbours": "O at 2.04, 2.05, 2.09, 2.13 and 2.21 Å; nearest metal Ga at 2.99 Å", "from_the_defect_Å": 3.76, "in_the_perfect_film": "O at 2.02, 2.04, 2.05 and 2.12 Å; nearest metal In at 3.15 Å", "moved_from_there_Å": 0.56, "in_the_perfect_film_in_r²SCAN": {"C_Q_MHz": 210, "η": 0.76}, "C_Q_MHz": {"r²SCAN": 93, "LAK": 92, "HSE06": 99}, "η": {"r²SCAN": 0.31, "LAK": 0.28, "HSE06": 0.29}}], "other_atoms_within_4_Å": {"columns": "the atom (and its neighbours), its distance from the defect in Å, C_Q in MHz in the perfect film in r²SCAN, the same here in r²SCAN, LAK and HSE06, and η here in r²SCAN", "rows": ["In 0 (4 O, was 5 O) 2.16 282 189 186 203 0.79", "In 23 (6 O, was 5 O) 2.18 230 257 255 269 0.60", "O 149 (In4) 2.38 2.61 -3.04 -2.91 -3.18 0.85", "O 153 (In3Ga) 2.50 1.64 -2.13 -2.07 -2.19 0.51", "O 111 (In3) 2.68 5.60 4.76 4.27 5.09 0.56", "In 29 (6 O, was 5 O) 2.72 -87 328 325 346 0.93", "O 123 (In4) 3.11 -1.53 -1.87 -1.71 -2.01 0.77", "O 116 (In3) 3.18 4.42 4.84 4.51 5.07 0.37", "O 135 (In2Ga) 3.25 4.92 4.67 4.30 4.87 0.20", "O 167 (In4) 3.33 2.08 -2.30 -2.11 -2.41 0.66", "In 7 (4 O, was 5 O) 3.38 -251 -239 -235 -255 0.94", "O 129 (In3) 3.66 3.47 4.36 4.05 4.63 0.49", "In 35 (5 O) 3.71 266 -223 -222 -234 0.95", "In 21 (6 O) 3.75 126 207 206 219 0.98", "O 168 (In2Ga) 3.83 5.74 6.43 6.03 6.70 0.69", "O 154 (In3) 3.84 6.51 5.17 4.80 5.42 0.34", "O 172 (In2Ga) 3.87 4.95 4.08 3.81 4.32 0.56"]}, "run_times": ["r²SCAN ground state, with core levels and field gradients, in VASP, 2 runs (173 to 174 atoms): 475 to 580 s each on 16 vCPUs (Intel Xeon).", "LAK ground state, with core levels and field gradients, in VASP (173 atoms): 790 s on 16 vCPUs (AMD EPYC).", "HSE06 ground state, with core levels and field gradients, in VASP (173 atoms): 3,648 s on 16 vCPUs (AMD EPYC)."]}